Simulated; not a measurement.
{"formula": "Sc8Mg", "space_group": "Fmmm", "property": "Bader charges", "method": {"name": "r²SCAN, with Bader's analysis of the density", "program": "our DFT code", "known_error": "In our tests on over 100 crystals, our DFT code's and VASP's mean charges of an element differed by 0.01 e in the median, and by about 0.3 e at most, in perchlorates, where our DFT code's match a calculation with all the electrons."}, "notes": ["A Bader charge is not an oxidation state: in a salt it's usually smaller, and in an alloy it also counts how the atoms share the space.", "Our own script averages the atoms' charges, and gives any maximum of the density on a bond between two like atoms of a non-metal or metalloid to those atoms.", "Electrons between the atoms, as in an electride, count as an atom's unless the density has a maximum there.", "The remaining notes are on the crystal's structure and ground state.", "r²SCAN can give a metal moments that are too large, or that the real one lacks, and can choose the wrong order."], "caution": "Some of these results are doubtful; see the notes after them.", "structure": {"cell": {"a": 4.748, "b": 13.173, "c": 14.29}, "sites": [["Sc", "8h", 0, 0.3316, 0], ["Sc", "8i", 0, 0, 0.3299], ["Sc", "16m", 0, 0.1689, 0.1665], ["Mg", "4a", 0, 0, 0]], "relaxed_in": "r²SCAN", "starting_structure": "a calculated one from the Alexandria database"}, "values": {"mean_charges_e": {"Sc": null, "Mg": -0.81}, "mean_basin_volumes_Å3": {"Sc": 23.2, "Mg": 29.1}, "electrons_outside_the_atoms_per_formula_unit": null}, "ground_state": {"method": "r²SCAN", "program": "our DFT code", "energy_above_hull_meV_per_atom": 63, "magnetic_order": "ferrimagnetic"}, "notes_on_the_results": {"notes": ["The density has maxima away from the nuclei, whose 1.10 electrons per formula unit belong to no atom.", "Some are so faint that a small change of the density could remove them. Sc has +0.24 e with them and about +0.14 without, so its charge is not settled.", "The basins leave out 4% of the cell, where the density is under 0.001 electrons per bohr³ or belongs to no atom.", "The remaining notes are on the crystal's structure and ground state.", "The crystal's relaxation began in space group I4/mmm with 9 atoms in the primitive cell, and didn't keep that symmetry.", "Against the structure on which the magnetic orders were first compared, the lowest one's relaxation strains the crystal by up to 5.8%."]}, "run_times": {"this_property": ["Our DFT code, r²SCAN single point with Bader charges (9 atoms, 384 k-points, spin-polarised): 41 s on 16 vCPUs (AMD EPYC)."]}}